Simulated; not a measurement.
{"formula": "Y2MnCo2", "space_group": "Immm", "property": "magnetic ground state among collinear orders", "method": {"name": "r²SCAN", "program": "dft", "known_error": "On metals of V to Ni other than oxides and halides in our tests, it told rightly whether a magnet has a net moment or is an antiferromagnet in 82 of 96, made strong magnets' net moments 14% too large on average, and gave moments to 13 of 22 that have no magnetic order. Its competing phases and elements may have used any of our builds. Put on one zero, their energies agreed within 0.13 meV per atom in nine of ten, but about one magnetic run in fifty ended in another state."}, "notes": ["The moments are spins alone, and a site's is that within a sphere whose radius is about 0.4 of its atom's shortest bond.", "r²SCAN puts the magnetic metals Cr, Fe and Co too low in energy beside many of their compounds, so one that has been made can seem unstable, most of all where that element is among its competing phases.", "Plain r²SCAN's moments in the antiferromagnetic metals that we tested were about right where the measured ones are large, but 1 to 2 μB too high where those are about 2 μB or less. Plain r²SCAN also gives moments, small or large, to many metals that have no magnetic order."], "caution": "Some of these results are doubtful; see the notes after them.", "values": {"magnetic_order": "antiferromagnetic", "kind_of_order_is_decided_in_this_method": true, "net_moment_μB_per_formula_unit": 0.0, "site_moments_μB": {"Mn": [3.65, -3.65], "Co": [1.32, -1.32]}, "list_of_orders": [{"order": "the ground state's order (spins opposed in none of the Co–Co pairs at 2.37 Å, none of the Co–Mn pairs at 2.52 Å, none of the Mn–Mn pairs at 3.93 Å and all of the Co–Mn pairs at 4.50 Å)", "energy_meV_per_magnetic_atom": -16.5}, {"order": "parallel spins", "energy_meV_per_magnetic_atom": 0}, {"order": "spins opposed in all of the Co–Co pairs at 2.37 Å, none of the Co–Mn pairs at 2.52 Å, none of the Mn–Mn pairs at 3.93 Å and half of the Co–Mn pairs at 4.50 Å", "energy_meV_per_magnetic_atom": 16.0}]}, "structure": {"cell": {"a": 4.026, "b": 5.46, "c": 8.566}, "sites": [["Y", "4i", 0, 0, 0.2945], ["Mn", "2b", 0, 0.5, 0.5], ["Co", "4g", 0, 0.2894, 0]], "relaxed_in": "r²SCAN", "starting_structure": "a calculated one from the Alexandria database"}, "ground_state": {"method": "r²SCAN", "program": "dft", "energy_above_hull_meV_per_atom": 57}, "notes_on_the_results": {"notes": ["By their coarse meshes of k-points, the list's energies can be several meV off.", "Spins are parallel out to 4.37 Å, and opposed in all of the Co–Mn pairs at 4.43 Å and in none of the Co–Co pairs at 4.64 Å. The spins form alternating (001) layers, 4.3 Å apart.", "This is the lowest state found from 11 collinear starts. The list's distances and energies, per Mn or Co atom, are from rougher runs with fewer k-points, on the structure relaxed from parallel spins. With the two compared states relaxed and with the full k-points, this state lies 23 meV per Mn or Co atom below parallel spins. The list leaves out further states, from +36 up."]}}